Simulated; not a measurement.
{"formula": "SnV2WO8", "space_group": "Cmmm", "property": "magnetocrystalline anisotropy and orbital moments", "method": {"name": "r²SCAN with spin–orbit coupling, by second variation with a local stand-in for r²SCAN's exchange–correlation kernel in the spins' response", "program": "dft", "known_error": "On insulators with first-row d³ or high-spin d⁵ ions in our tests, it missed the measured anisotropy by up to 0.35 meV per magnetic atom."}, "notes": ["The finest k-mesh has 1,536 points, with 149 empty bands and a smearing of 0.1 eV.", "The remaining notes are on the crystal's structure and ground state.", "In our tests on oxides, the gap in r²SCAN with a U missed measured ones by 0.5 eV on average, and was about as often too wide as too narrow.", "r²SCAN+U can choose the wrong magnetic order, or give one to a crystal that really has none."], "caution": "Some of these results are doubtful; see the notes after them.", "values": {"anisotropy_constant_MJ_per_m3": null}, "structure": {"cell": {"a": 6.482, "b": 6.604, "c": 6.205}, "sites": [["Sn", "2a", 0, 0, 0], ["V", "4l", 0, 0.5, 0.2509], ["W", "2d", 0, 0, 0.5], ["O", "4g", 0.3065, 0, 0], ["O", "4h", 0.2931, 0, 0.5], ["O", "8n", 0, 0.197, 0.269]], "relaxed_in": "r²SCAN+U (U = 1 eV on V and 3 eV on W)", "starting_structure": "a calculated one from the Alexandria database"}, "ground_state": {"method": "r²SCAN+U", "program": "dft", "energy_above_hull_meV_per_atom": 63, "magnetic_order": "antiferromagnetic"}, "notes_on_the_results": {"notes": ["None of the figures below is given as a value, since r²SCAN loses the gap that the crystal has in its ground state.", "Spin–orbit coupling is added to the collinear state by second variation. In r²SCAN the spin moments within atomic spheres are V ±1.45 μB. This calculation leaves out the U, so its moments and gap differ from the ground state's.", "The easiest direction comes out as c. Spins along b cost 0.0219 meV per magnetic atom more, and along a, the hardest, 0.1120. The barrier between the first two is K = 0.053 MJ/m³, to within about 0.017 from the k-points and their smearing.", "Orbital moments within atomic spheres, in second variation, with the spins along c and then along b, and positive where parallel to the atom's spin: V −0.035 and −0.052 μB.", "In the calculated order, spins are opposed in all of the V–V pairs at 3.09 Å and in all at 3.11 Å. The real crystal's pattern can be another."]}, "run_times": {"this_property": ["r²SCAN single point with force-theorem magnetic anisotropy, 3 runs (24 atoms, spin-polarised): from 33 s (54 k-points) to 6.0 min (192 k-points, 1,536-point k-mesh for the non-self-consistent bands) on 16 vCPUs (AMD EPYC), summing to 8.1 min.", "pymatgen, Ewald sums of magnetic dipoles: 1 s on 4 vCPUs (AMD EPYC).", "Together these used 2.2 vCPU-hours."]}}